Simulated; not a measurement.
{"formula": "Ta3SBr7", "space_group": "Cm", "property": "electric field gradients and quadrupole couplings", "method": {"name": "r²SCAN+rVV10", "program": "dft", "known_error": "In our tests on 74 crystals, 83 quadrupole couplings of various elements lay typically 10% from the measured ones, and within 25% four times in five, though small ones can be far off."}, "notes": ["The gradients are for atoms at rest. Vzz is the tensor's principal value of largest size. A coupling is the size of eQVzz/h, for the isotope's tabulated quadrupole moment Q (Stone, IAEA, INDC(NDS)-0833, 2021). A site's number counts its element's sites in the structure's order.", "Spin–orbit coupling is left out, which can move the gradients at and beside Ta. In our tests it moved some heavy elements' by next to nothing, and Bi's in Bi₂Se₃ by over half."], "caution": "Some of these results are doubtful; see the notes after them.", "values": {"sites": {"Ta1": {"Vzz_1e21_V_per_m2": -21.8, "asymmetry": 0.05, "isotope": "181Ta", "quadrupole_coupling_size_MHz": 1668, "highest_NQR_line_MHz": 357}, "Ta2": {"Vzz_1e21_V_per_m2": -22.0, "asymmetry": 0.04, "isotope": "181Ta", "quadrupole_coupling_size_MHz": 1687, "highest_NQR_line_MHz": 361}, "S": {"Vzz_1e21_V_per_m2": -1.47, "asymmetry": 0.02, "isotope": "33S", "quadrupole_coupling_size_MHz": 2.47, "highest_NQR_line_MHz": 1.24}, "Br1": {"Vzz_1e21_V_per_m2": -15.0, "asymmetry": 0.65, "Vzz_axis": "at 88° to its shortest bond (to Ta)", "isotope": "79Br", "quadrupole_coupling_size_MHz": 112, "highest_NQR_line_MHz": 59.8}, "Br2": {"Vzz_1e21_V_per_m2": -19.2, "asymmetry": 0.99, "isotope": "79Br", "quadrupole_coupling_size_MHz": 143, "highest_NQR_line_MHz": 82.6}, "Br3": {"Vzz_1e21_V_per_m2": -9.64, "asymmetry": 0.01, "Vzz_axis": "at 60° to its shortest bond (to Ta)", "isotope": "79Br", "quadrupole_coupling_size_MHz": 72.0, "highest_NQR_line_MHz": 36.0}, "Br4": {"Vzz_1e21_V_per_m2": -15.1, "asymmetry": 0.64, "Vzz_axis": "at 88° to its shortest bond (to Ta)", "isotope": "79Br", "quadrupole_coupling_size_MHz": 113, "highest_NQR_line_MHz": 60.0}, "Br5": {"Vzz_1e21_V_per_m2": 19.2, "asymmetry": 0.97, "Vzz_axis": "at 38° to its shortest bond (to Ta)", "isotope": "79Br", "quadrupole_coupling_size_MHz": 143, "highest_NQR_line_MHz": 81.9}}}, "structure": {"cell": {"a": 12.271, "b": 7.081, "c": 8.775, "beta": 133.88}, "sites": [["Ta", "2a", 0, 0, 0], ["Ta", "4b", 0.2015, 0.2007, 0.0014], ["S", "2a", -0.0016, 0, 0.7253], ["Br", "2a", 0.4367, 0, 0.2709], ["Br", "2a", 0.5209, 0, 0.7766], ["Br", "2a", 0.91, 0, 0.2203], ["Br", "4b", 0.1819, 0.2534, 0.2686], ["Br", "4b", 0.2736, 0.2463, 0.7758]], "relaxed_in": "r²SCAN+rVV10", "starting_structure": "a calculated one from the Materials Project"}, "ground_state": {"method": "r²SCAN+rVV10", "program": "dft", "energy_above_hull_meV_per_atom": 0, "magnetic_order": "none"}, "notes_on_the_results": {"notes": ["By Löwdin's projections, Br2's p orbital along the axis of Vzz holds 1.87 electrons, and the two across it 1.73 each on average; Br4's p orbital along the axis of Vzz holds 1.81 electrons, and the two across it 1.68 each on average; Br5's p orbital along the axis of Vzz holds 1.67 electrons, and the two across it 1.83 each on average. These counts move charge from anions to cations, so they compare only between sites with like neighbours, and to about 0.03 electron. In our tests an imbalance of under 0.2 electron followed the gradient poorly.", "Where the asymmetry is near 1, Vzz's sign and axis say little.", "The remaining notes are on the crystal's structure and ground state.", "At its size, the gap in r²SCAN+rVV10 is typically 20 to 40% too narrow, by our tests, and can be under half the real one."]}, "run_times": {"this_property": ["r²SCAN+rVV10 single point with electric field gradients (11 atoms, 162 k-points): 11 s on 16 vCPUs (AMD EPYC).", "r²SCAN+rVV10 single point (11 atoms, 162 k-points): 15 s on 16 vCPUs (AMD EPYC).", "Together these used 6.9 vCPU-minutes."]}}